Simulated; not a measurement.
{"formula": "Ba4Si23", "space_group": "Pm-3n", "property": "electric field gradients and quadrupole couplings", "method": {"name": "r²SCAN", "program": "dft", "known_error": "In our tests on 74 crystals, 83 quadrupole couplings of various elements lay typically 10% from the measured ones, and within 25% four times in five, though small ones can be far off."}, "notes": ["The remaining notes are on the crystal's structure and ground state.", "The measured crystal that matches it was made under high pressure, and may be only metastable at normal pressure."], "caution": "Some of these results are doubtful; see the notes after them.", "values": {"sites": null}, "structure": {"cell": {"a": 10.354}, "sites": [["Ba", "2a", 0, 0, 0], ["Ba", "6c", 0.25, 0, 0.5], ["Si", "6d", 0.25, 0.5, 0], ["Si", "16i", 0.1854, 0.1854, 0.1854], ["Si", "24k", 0, 0.1211, 0.3065]], "relaxed_in": "r²SCAN", "starting_structure": "a measured one from the Crystallography Open Database"}, "ground_state": {"method": "r²SCAN", "program": "dft", "energy_above_hull_meV_per_atom": 71, "magnetic_order": "none"}, "notes_on_the_results": {"notes": ["The gradients are for atoms at rest. Vzz is the tensor's principal value of largest size, in 10²¹ V/m², and η its asymmetry. C_Q is the size of eQVzz/h, for ¹³⁷Ba, which has spin 3/2 and Q = +236 mb (Stone, IAEA, INDC(NDS)-0833, 2021). A site's number counts its element's sites in the structure's order. None is given as a value, since a gradient at Ba didn't settle.", "Ba1 has no gradient.", "The gradient at Ba2 didn't settle, since its Vzz of about −0.03 changes by 0.12 on a coarser mesh of k-points.", "Vzz at other sites: Si1 +0.63, Si2 −1.08, Si3 +1.34.", "At another element's site that isn't called unsure, a coarser mesh of k-points may change the gradient by up to a quarter, or by 0.04 × 10²¹ V/m² where it is small."]}, "run_times": {"this_property": ["r²SCAN single point with electric field gradients, 2 runs (54 atoms): 8 s (54 k-points) and 14 s (5×5×5 k-mesh) on 16 vCPUs (AMD EPYC)."]}}